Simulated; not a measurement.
{"formula": "C5H4ClNO2", "space_group": "P2_1/c", "property": "spin–orbit splittings at the band edges", "method": {"name": "r²SCAN with spin–orbit coupling", "program": "dft", "known_error": "In our tests on 11 semiconductors with no atom heavier than tellurium, r²SCAN's split-off energies were typically 5% under the measured ones (in Carrier and Wei, arXiv:cond-mat/0403409), while its gaps are usually too narrow, and its spin splittings have had only one test against measurement (Sakano et al., arXiv:1205.3005)."}, "notes": ["The bands, and so the gap, were made self-consistent with spin–orbit coupling, with no atom moved.", "The crystal has an inversion, which with time reversal keeps every level twofold, so no band's spins are split.", "Coordinates of k are in the reciprocal axes of the conventional cell.", "The remaining notes are on the crystal's structure and ground state.", "In a crystal of molecules, the gap in r²SCAN+rVV10 was typically 35 to 45% narrower than by G₀W₀ in our tests."], "values": {"r²SCAN_gap_without_the_coupling_eV": 2.9, "r²SCAN_gap_with_the_coupling_eV": 2.9, "valence_top_at": "zone-boundary point k = (0.5, 0.5, 0)", "conduction_bottom_at": "Γ", "valence_spin_splitting_meV": 0, "valence_spin_splitting_coefficient_α_eV_Å": 0, "conduction_spin_splitting_meV": 0, "conduction_spin_splitting_coefficient_α_eV_Å": 0}, "structure": {"cell": {"a": 9.203, "b": 4.965, "c": 13.536, "beta": 116.32}, "sites": [["C", "4e", 0.0139, 0.1072, 0.1624], ["C", "4e", 0.0634, 0.6272, 0.6326], ["C", "4e", 0.1577, 0.6024, 0.3858], ["C", "4e", 0.2015, 0.1351, 0.9419], ["C", "4e", 0.2138, 0.7485, 0.6511], ["H", "4e", 0.0928, 0.2625, 0.2136], ["H", "4e", 0.2095, 0.5544, 0.1154], ["H", "4e", 0.2383, 0.7529, 0.3806], ["H", "4e", 0.4669, 0.1776, 0.271], ["O", "4e", 0.0719, 0.2215, 0.4324], ["O", "4e", 0.3572, 0.0984, 0.2511], ["N", "4e", 0.3571, 0.6494, 0.705], ["Cl", "4e", 0.3843, 0.225, 0.5193]], "relaxed_in": "r²SCAN+rVV10", "starting_structure": "a measured one from the Crystallography Open Database"}, "ground_state": {"method": "r²SCAN+rVV10", "program": "dft", "energy_above_hull_meV_per_atom": 490, "magnetic_order": "none"}, "notes_on_the_results": {"notes": ["Without the coupling, neither edge is a threefold level that lies clear of the other bands, so no split-off energy is given.", "The remaining notes are on the crystal's structure and ground state.", "Its volume ends 8% smaller than in the measured structure from which it began. The calculation leaves out thermal and zero-point expansion.", "Another structure of this formula, in space group P2_1/c too, made of separate C₅H₄O₂NCl molecules whose atoms are bonded differently, lies 214 meV per atom below the crystal."]}, "run_times": {"this_property": ["r²SCAN single point, 2 runs (52 atoms): 4 s (18 k-points) and 14 s (80 k-points) on 16 vCPUs (AMD EPYC).", "r²SCAN single point with band energies, 2 runs (52 atoms, 18 k-points): 7 s (bands at 25 k-points) and 19 s (bands at 61 k-points) on 16 vCPUs (AMD EPYC).", "r²SCAN+SOC single point with band energies (52 atoms, 18 k-points, with a search for the band edges over many further k-points): 39 s on 16 vCPUs (Intel Xeon).", "Together these used 22 vCPU-minutes."]}}